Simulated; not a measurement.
{"title": "Sb in place of As, by its depth in InAs(110)", "sort": "surface segregation", "process": "epitaxy on InAs from the vapour, or its doping, pretreatment or contamination", "equation": "Sb (deep) + As (shallow) → Sb (shallow) + As (deep)", "surface": "InAs(110): unreconstructed, and the face of cleavage rather than the usual one of growth. It is clean.", "series": [{"series": "surface segregation, as the crystal changes (dopant: Sb; its sublattice: anion sites; face: (110); cover: none)", "what_changes": "the crystal", "here": "InAs"}, {"series": "surface segregation, as the dopant changes (its sublattice: anion sites; crystal: InAs; face: (110); cover: none)", "what_changes": "the dopant", "here": "Sb"}, {"series": "surface segregation, as the face changes (dopant: Sb; its sublattice: anion sites; crystal: InAs; cover: none)", "what_changes": "the face", "here": "(110)"}], "method": {"slab": "The slab has 9 atomic layers, and was built at the bulk's r²SCAN+rVV10 lattice constants. Its lowest layer is held, as is the underside's ending of H. The top's reconstruction and cover were chosen, and weren't tested against others. The dopant was relaxed from the lattice's sites. No other form, such as an interstitial, was searched for. For this record DFT relaxed all but the 24 held atoms of the slab's 120 (In₅₄SbAs₅₃H₁₂), in a periodic cell of 12.90 by 12.17 Å at 90° (1.57 nm²) that is 32.5 Å high.", "dft": "Plane-wave PAW DFT in our DFT code, with a cutoff of 510 eV (around which the plane waves fade out), a 2×2 mesh of k-points shifted from Γ by 0.5 and 0.5 of a step, Gaussian smearing of 0.02 eV and a dipole correction. Structures were converged on r²SCAN+rVV10's own forces, to 0.03 eV/Å unless a doubt says otherwise, by our optimiser, in which a learned potential only chooses the next point. Each energy is then a single point with a search for lower electronic states, magnetic ones included. The values in HSE06-D3(BJ), rev-vdW-DF2, RPBE and ωB97M-V are such single points on r²SCAN+rVV10's structures, and not those methods' own minima or saddles. RPBE has no dispersion term, so can put a state that dispersion binds, as it does a large adsorbed molecule, far too high.", "search": "Each slab was relaxed by DFT from the built lattice, with no search for rebuilt forms, so a lower form may exist."}, "known_errors": ["This sort of step missed our check against measurements. Against 6 measured segregation enthalpies on Si(001) and Ge(001), r²SCAN+rVV10 was off by 0.29 eV on average (53% of their mean size), and too low in 4. On the same structures the error was 0.30 eV (53%) in HSE06-D3(BJ), 0.26 eV (47%) in rev-vdW-DF2, 0.28 eV (51%) in RPBE. Of 9 differences over 0.3 eV between those cases, r²SCAN+rVV10 had the right sign in 8, and was off by 0.39 eV (72%) on average. The references are all one laboratory's, from growth that may not have reached equilibrium, and no compound was checked.", "On our structures, mostly of non-metals, VASP's single points repeated 133 of r²SCAN+rVV10's barriers to 0.008 eV on average (1% of their mean size), and 159 reaction energies to 0.012 eV (1%). A finer k-mesh moved such values by under 0.01 eV on average (under 1%), and by 0.17 eV at most.", "Segregation energies can depend more on the k-mesh than that average, where the dopant gives a carrier. A dopant can also give its carrier to the surface's own states, and its energy then needn't have levelled off by the deep reference's layer.", "Energies are electronic ones, extrapolated to no smearing, with no zero-point, thermal or entropy terms and no spin–orbit coupling. They hold for this slab and coverage, and the slab's size wasn't varied for this case."], "values": [{"quantity": "segregation energy to the top atomic layer", "definition": "The neutral slab's energy with the Sb atom there, less that with it in the sixth atomic layer, so it's negative where the shallower site is favoured. There is one Sb atom to 157 Å² of the face, so neither state is the dilute bulk's.", "eV": {"r²SCAN+rVV10": -0.33, "HSE06-D3(BJ)": -0.27, "rev-vdW-DF2": -0.32, "RPBE": -0.33, "ωB97M-V": -0.28}, "agreement": "The slab's 4 methods with dispersion agree on the sign, and span 0.06 eV, or 18% of r²SCAN+rVV10's value. RPBE, without dispersion, has the same sign as r²SCAN+rVV10."}, {"quantity": "segregation energy to the second atomic layer", "definition": "As for the value before, at this site.", "eV": {"r²SCAN+rVV10": -0.05, "HSE06-D3(BJ)": -0.03, "rev-vdW-DF2": -0.05, "RPBE": -0.05, "ωB97M-V": -0.03}, "agreement": "The slab's 4 methods with dispersion agree on the sign, and span 0.02 eV. RPBE, without dispersion, has the same sign as r²SCAN+rVV10."}, {"quantity": "segregation energy to the third atomic layer", "definition": "As for the value before, at this site.", "eV": {"r²SCAN+rVV10": -0.08, "HSE06-D3(BJ)": -0.07, "rev-vdW-DF2": -0.07, "RPBE": -0.08, "ωB97M-V": -0.08}, "agreement": "The slab's 4 methods with dispersion agree on the sign, and span 0.01 eV. RPBE, without dispersion, has the same sign as r²SCAN+rVV10."}, {"quantity": "segregation energy to the fourth atomic layer", "definition": "As for the value before, at this site.", "eV": {"r²SCAN+rVV10": -0.01, "HSE06-D3(BJ)": -0.01, "rev-vdW-DF2": -0.01, "RPBE": 0.0, "ωB97M-V": -0.01}, "agreement": "The slab's 4 methods with dispersion agree on the sign, and span 0.00 eV."}], "states": {"about": "All of these are r²SCAN+rVV10's, unless a key names another method. An atom's number is its place in the cell, and a bonded neighbour is any atom within about 1.3 times the sum of the covalent radii, which at a saddle can be a mere contact. A slab's gap and edges are those of the whole thin slab at its k-points, surface states and underside included, so they aren't the material's own. Those points omit Γ, so they can overstate even the slab's gap, and serve only to compare states. The dipole is the whole cell's, and is positive where its positive end is on top.", "each": [{"state": "Sb in the top atomic layer", "formula": "In₅₄SbAs₅₃H₁₂", "forms_relaxed_by_dft": 1, "bonded_neighbours_Å": {"Sb4": "In7 2.78, In8 2.78, In16 2.85"}, "bader_charges_e": {"Sb4": -0.41}, "gap_eV": {"r²SCAN+rVV10": 1.57, "HSE06-D3(BJ)": 1.88}, "band_edges_from_the_vacuum_eV": {"r²SCAN+rVV10": {"highest_filled": -5.25, "lowest_empty": -3.68}, "HSE06-D3(BJ)": {"highest_filled": -5.39, "lowest_empty": -3.5}}, "dipole_e_Å": 0.11, "positions_Å": "Sb4 2.15 4.22 25.14; In7 -0.08 5.60 24.19; In8 4.38 5.60 24.19; In16 2.15 2.94 22.60"}, {"state": "Sb in the second atomic layer", "formula": "In₅₄SbAs₅₃H₁₂", "forms_relaxed_by_dft": 1, "bonded_neighbours_Å": {"Sb20": "In8 2.77, In23 2.78, In22 2.78, In32 2.80"}, "bader_charges_e": {"Sb20": -0.56}, "gap_eV": {"r²SCAN+rVV10": 1.56, "HSE06-D3(BJ)": 1.87}, "band_edges_from_the_vacuum_eV": {"r²SCAN+rVV10": {"highest_filled": -5.23, "lowest_empty": -3.67}, "HSE06-D3(BJ)": {"highest_filled": -5.37, "lowest_empty": -3.49}}, "dipole_e_Å": 0.12, "positions_Å": "In8 4.30 5.36 24.33; Sb20 4.30 7.49 22.56; In22 2.06 9.13 22.63; In23 6.55 9.14 22.63; In32 4.30 5.91 20.25"}, {"state": "Sb in the third atomic layer", "formula": "In₅₄SbAs₅₃H₁₂", "forms_relaxed_by_dft": 1, "bonded_neighbours_Å": {"Sb28": "In40 2.78, In31 2.78, In32 2.78, In16 2.82"}, "bader_charges_e": {"Sb28": -0.58}, "gap_eV": {"r²SCAN+rVV10": 1.55, "HSE06-D3(BJ)": 1.87}, "band_edges_from_the_vacuum_eV": {"r²SCAN+rVV10": {"highest_filled": -5.24, "lowest_empty": -3.69}, "HSE06-D3(BJ)": {"highest_filled": -5.38, "lowest_empty": -3.51}}, "dipole_e_Å": 0.1, "positions_Å": "In16 2.15 2.88 22.77; Sb28 2.15 4.41 20.41; In31 -0.10 6.05 20.31; In32 4.40 6.05 20.31; In40 2.15 2.86 18.10"}, {"state": "Sb in the fourth atomic layer", "formula": "In₅₄SbAs₅₃H₁₂", "forms_relaxed_by_dft": 1, "bonded_neighbours_Å": {"Sb44": "In32 2.77, In46 2.77, In47 2.77, In56 2.77"}, "bader_charges_e": {"Sb44": -0.56}, "gap_eV": {"r²SCAN+rVV10": 1.55, "HSE06-D3(BJ)": 1.86}, "band_edges_from_the_vacuum_eV": {"r²SCAN+rVV10": {"highest_filled": -5.23, "lowest_empty": -3.69}, "HSE06-D3(BJ)": {"highest_filled": -5.37, "lowest_empty": -3.51}}, "dipole_e_Å": 0.1, "positions_Å": "In32 4.30 5.89 20.44; Sb44 4.30 7.49 18.18; In46 2.05 9.11 18.21; In47 6.55 9.11 18.21; In56 4.30 5.89 15.93"}, {"state": "Sb in the sixth atomic layer", "formula": "In₅₄SbAs₅₃H₁₂", "forms_relaxed_by_dft": 1, "bonded_neighbours_Å": {"Sb68": "In80 2.77, In56 2.77, In70 2.77, In71 2.77"}, "bader_charges_e": {"Sb68": -0.56}, "gap_eV": {"r²SCAN+rVV10": 1.55, "HSE06-D3(BJ)": 1.86}, "band_edges_from_the_vacuum_eV": {"r²SCAN+rVV10": {"highest_filled": -5.23, "lowest_empty": -3.69}, "HSE06-D3(BJ)": {"highest_filled": -5.37, "lowest_empty": -3.51}}, "dipole_e_Å": 0.1, "positions_Å": "In56 4.30 5.89 16.17; Sb68 4.30 7.49 13.92; In70 2.05 9.10 13.88; In71 6.55 9.10 13.88; In80 4.30 5.89 11.66"}]}, "run_times": ["r²SCAN+rVV10 relaxation in our DFT code, with the learned potential PET-MAD choosing the steps, 5 runs (120 atoms): 173 to 502 s each on 16 vCPUs (AMD EPYC, Intel Xeon).", "r²SCAN+rVV10 single point in our DFT code, with a search for lower electronic states, 5 runs (120 atoms): 217 to 520 s each on 16 vCPUs (AMD EPYC, Intel Xeon).", "rev-vdW-DF2 single point in our DFT code, with a search for lower electronic states, 5 runs (120 atoms): 181 to 326 s each on 16 vCPUs (AMD EPYC, Intel Xeon).", "RPBE single point in our DFT code, with a search for lower electronic states, 5 runs (120 atoms): 185 to 448 s each on 16 vCPUs (AMD EPYC, Intel Xeon).", "HSE06-D3(BJ) single point in our DFT code, with a search for lower electronic states, 5 runs (120 atoms): 40 to 42 s each on one H100.", "ωB97M-V single point in our DFT code, with a search for lower electronic states, 5 runs (120 atoms): 130 to 142 s each on one H100."]}